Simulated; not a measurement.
{"formula": "Ca2Ru2BP2", "space_group": "C2/m", "property": "orbital make-up of the electronic states", "method": {"name": "r²SCAN, with Löwdin's projections of the states", "program": "our DFT code", "known_error": "In our tests on 61 crystals, our DFT code and VASP agreed within 0.05 eV on a centre and 1 point on a share nine times in ten, but another choice of orbitals often changes a share by 10 to 60% of itself, and typically moves a centre by 0.1 eV, or by 0.3 for an early metal's d and 0.7 for a metal's p."}, "notes": ["Our DFT code projects the states on free atoms' orbitals, made orthogonal by Löwdin's method, and our own script averages over energy, so counts and shares are approximate.", "A shell's centre is the mean energy of the middle 80% of its filled states, over all its element's atoms, and its marks are the means around their 10% and 90% points. Its count includes its share of the bonds, so a formally empty shell has one too.", "Energies are from the Fermi level, and states are counted down to −12 eV, or −17 for B 2p and P 3p. A shell may have gaps between its marks, so its centre is a mean and needn't be a level. Weight in a distant band can pull a mark far out, and the centre too.", "Densities of states are of both spins, and are converged to about 5%, except beside narrow peaks and in dips. Those at the Fermi level are averaged over about 0.1 eV, so beside a steep edge they take in its tail.", "The rest of the states lies in shells that aren't named, such as most elements' outer s, or in no orbital, as between the atoms. Most metals' empty p shells aren't projected on, so their neighbours' counts and shares take in part of that weight.", "The empty d shell of Ca is projected on for the shares, and not for the counts.", "The d shell of Ca is wide enough to take in part of the neighbours' states, so its weight at the Fermi level can be too high."], "values": {"filled_shells": {"Ru 4d": {"electrons_per_atom": 7.5, "centre_eV": -3.31, "lower_mark_eV": -5.9, "upper_mark_eV": -1.1}, "B 2p": {"electrons_per_atom": 2.5, "centre_eV": -3.06, "lower_mark_eV": -4.9, "upper_mark_eV": -1.3}, "P 3p": {"electrons_per_atom": 3.9, "centre_eV": -4.04, "lower_mark_eV": -5.6, "upper_mark_eV": -1.3}}, "states_at_the_fermi_level_per_eV_per_atom": 0.29, "mean_states_per_eV_per_atom_in_ranges_from_the_fermi_level": {"−1.5 to 0 eV": 0.41, "−0.3 to 0 eV": 0.34, "0 to 0.3 eV": 0.29, "0 to 1.5 eV": 0.4}, "shares_at_the_fermi_level_percent": {"Ru 4d": 41, "P 3p": 22, "Ca 3d": 19, "B 2p": 8, "the rest": 11}, "states_at_the_fermi_level_per_eV_per_atom_of_its_element": {"Ca 3d": 0.19, "Ru 4d": 0.41, "B 2p": 0.15, "P 3p": 0.22}}, "structure": {"cell": {"a": 11.123, "b": 4.001, "c": 6.9, "beta": 125.93}, "sites": [["Ca", "4i", 0.435, 0, 0.6833], ["Ru", "4i", 0.1982, 0, 0.0821], ["B", "2a", 0, 0, 0], ["P", "4i", 0.1869, 0, 0.7328]], "relaxed_in": "r²SCAN", "starting_structure": "a calculated one from the Alexandria database"}, "ground_state": {"method": "r²SCAN", "program": "our DFT code", "energy_above_hull_meV_per_atom": 53, "magnetic_order": "none"}, "notes_on_the_results": {"notes": ["Within 1.5 eV of the Fermi level the density of states, per eV and atom and averaged over about 0.1 eV, is highest (0.62) at the lower end of that range. Within 1.5 eV of the Fermi level it is lowest (0.28) at +0.10 eV."]}, "run_times": {"this_property": ["Our DFT code, r²SCAN single point with density of states, 2 runs (7 atoms, 10×10×10 k-mesh, 19×19×19 k-mesh for the density of states): 34 to 49 s each on 16 vCPUs (AMD EPYC).", "Of these, the runs added for the analysis of the shells (methods run: r²SCAN) used 9.1 vCPU-minutes.", "Of these, the runs added for the analysis of the Fermi level (methods run: r²SCAN) used 13 vCPU-minutes.", "A calculation may also rest on runs that weren't added for it."]}}